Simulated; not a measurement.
{"formula": "Zr2Ir2Al", "space_group": "Immm", "property": "relaxed structure and formation energy", "method": {"name": "r²SCAN", "program": "dft", "known_error": "On alloys and other crystals with few anions or none in our tests, it missed measured formation enthalpies by 0.05 eV per atom and volumes by 1.5% on average. Its competing phases and elements may have used any of our builds. Put on one zero, their energies agreed within 0.13 meV per atom in nine of ten, but about one magnetic run in fifty ended in another state."}, "notes": ["A learned potential took the relaxation's first steps, and DFT finished it. No distortion of lower symmetry was looked for, except any that an order of spins or orbitals brings, so the crystal may be unstable against one.", "The values with spin–orbit coupling rest on a further run, with no atom moved. All the others leave it out.", "The hull is built from a list of measured and predicted phases of these elements, in the same method. Most of those were relaxed by a learned potential and then loosely by DFT, which in a few left the potential's cell as it was.", "In our tests the cohesive energies of 22 transition metals missed by 0.4 eV per atom on average, and a compound carries its elements' errors in proportion.", "The states at the Fermi level are averaged over about 0.1 eV.", "The formation energy is relative to ω-Zr (lower in r²SCAN than its usual form), fcc Ir and fcc Al.", "Our list of phases has no other structure of this formula, so none was compared."], "structure": {"cell": {"a": 4.122, "b": 5.58, "c": 7.852}, "sites": [["Zr", "4i", 0, 0, 0.3008], ["Ir", "4g", 0, 0.2609, 0], ["Al", "2b", 0, 0.5, 0.5]], "relaxed_in": "r²SCAN", "before_relaxation": {"source": "a calculated one from the Alexandria database", "space_group": "Immm", "cell": {"a": 4.119, "b": 5.598, "c": 7.957}, "sites": [["Zr", "4i", 0, 0, 0.2993], ["Ir", "4g", 0, 0.2618, 0], ["Al", "2b", 0, 0.5, 0.5]]}}, "values": {"formation_energy_eV_per_atom": -0.95, "energy_above_hull_meV_per_atom": 53, "cohesive_energy_eV_per_atom": 6.79, "band_gap_eV": 0.0, "states_at_fermi_level_per_eV_per_atom": 0.69, "unenhanced_sommerfeld_coefficient_mJ_per_K2_per_mol_of_atoms": 1.62, "density_g_per_cm3": 10.92, "volume_Å3_per_atom": 18.06, "magnetic_order": "none", "formation_energy_with_spin_orbit_eV_per_atom": -0.947, "band_gap_with_spin_orbit_eV": 0.0, "states_at_fermi_level_with_spin_orbit_per_eV_per_atom": 0.69, "dimensions_of_bonding": 3, "is_polar": false, "nearest_neighbours_Å": {"Ir–Al": 2.52, "Zr–Ir": 2.77}, "neighbours": {"Zr": "6 Ir (2 at 2.77 and 4 at 2.91 Å), 5 Zr (1 at 3.13 and 4 at 3.56 Å) and 4 Al (2 at 3.13 and 2 at 3.20 Å)", "Ir": "2 Al at 2.52 Å, 2 Ir at 2.67 and 2.91 Å and 6 Zr (2 at 2.77 and 4 at 2.91 Å)", "Al": "4 Ir at 2.52 Å and 8 Zr (4 at 3.13 and 4 at 3.20 Å) [distorted icosahedron]"}, "lowest_mixture_of_other_formulas": [{"formula": "ZrIrAl", "space_group": "Pnma", "share_of_atoms": 0.6, "formation_energy_eV_per_atom": -1.024, "structure_is_from": "Alexandria"}, {"formula": "ZrIr", "space_group": "Cmcm", "share_of_atoms": 0.4, "formation_energy_eV_per_atom": -0.972, "structure_is_from": "the Materials Project"}], "energy_above_that_mixture_meV_per_atom": 53}, "notes_on_the_results": {"notes": ["No lower state came from starting with parallel or opposed spins."]}, "run_times": {"relaxation_and_ground_state": ["The learned potential PET-MAD, first guess at the structure, which DFT may not use (5 atoms): 14 s on 4 vCPUs (AMD EPYC).", "r²SCAN single point, 9 runs: from 6 s (5 atoms, 432 k-points, light settings) to 23 s (10 atoms, 216 k-points, spin-polarised, light settings) on 4 vCPUs (AMD EPYC), summing to 1.8 min.", "r²SCAN single point, 2 runs (10 atoms, 216 k-points, spin-polarised, light settings): 9 to 10 s each on 16 vCPUs (AMD EPYC).", "r²SCAN relaxation (5 atoms, 576 k-points, 7 steps): 20 s on 4 vCPUs (AMD EPYC).", "r²SCAN single point with band energies (5 atoms, 576 k-points, bands at 356 k-points): 13 s on 4 vCPUs (AMD EPYC).", "r²SCAN single point with density of states (5 atoms, 7×7×7 k-mesh, 14×14×14 k-mesh for the density of states): 11 s on 4 vCPUs (AMD EPYC).", "r²SCAN+SOC single point with density of states (5 atoms, 7×7×7 k-mesh, 14×14×14 k-mesh for the density of states): 20 s on 16 vCPUs (AMD EPYC).", "Together these used 21 vCPU-minutes."]}}